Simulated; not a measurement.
{"formula": "CsNa(BH4)2", "space_group": "R-3m", "property": "relaxed structure and formation energy", "method": {"name": "r²SCAN", "program": "dft", "known_error": "On compounds other than oxides and halides in our tests, it missed measured formation enthalpies by 0.06 eV per atom and volumes by 1.6% on average. Its competing phases and elements may have used any of our builds. Put on one zero, their energies agreed within 0.13 meV per atom in nine of ten, but about one magnetic run in fifty ended in another state."}, "notes": ["A learned potential took the relaxation's first steps, and DFT finished it. No distortion of lower symmetry was looked for, except any that an order of spins or orbitals brings, so the crystal may be unstable against one.", "The hull is built from a list of measured and predicted phases of these elements, in the same method. Most of those were relaxed by a learned potential and then loosely by DFT, which in a few left the potential's cell as it was.", "The formation energy leaves out zero-point energy, which matters with so much hydrogen.", "A label such as H1 counts that element's sites, in the structure's order.", "The formation energy is relative to bcc Cs, bcc Na, α-rhombohedral B and H₂ molecules.", "Our list of phases has no other structure of this formula, so none was compared.", "The gap in r²SCAN is typically 20 to 30% too narrow, by our tests."], "values": {"formation_energy_eV_per_atom": -0.413, "energy_above_hull_meV_per_atom": 8, "cohesive_energy_eV_per_atom": 3.15, "band_gap_eV": 5.97, "gap_is_direct": false, "least_direct_gap_eV": 6.2, "density_g_per_cm3": 2.13, "volume_Å3_per_atom": 12.08, "magnetic_order": "none", "dimensions_of_bonding": 3, "is_polar": false, "nearest_neighbours_Å": {"B–H": 1.22, "Na–H": 2.4, "Cs–H": 3.05}, "neighbours": {"Cs": "12 H at 3.05 Å", "Na": "12 H (6 at 2.40 and 6 at 2.77 Å)", "B": "4 H (1 at 1.22 and 3 at 1.23 Å)", "H1": "1 B at 1.22 Å and 3 Na at 2.77 Å", "H2": "1 B at 1.23 Å, 1 Na at 2.40 Å and 2 Cs at 3.05 Å"}, "shortest_distances_of_other_pairs_Å": {"Na–B": 3.08}, "lowest_mixture_of_other_formulas": [{"formula": "CsBH4", "space_group": "F-43m", "share_of_atoms": 0.5, "formation_energy_eV_per_atom": -0.46, "structure_is_from": "the Materials Project"}, {"formula": "NaBH4", "space_group": "P4_2/nmc", "share_of_atoms": 0.5, "formation_energy_eV_per_atom": -0.383, "structure_is_from": "the Materials Project"}], "energy_above_that_mixture_meV_per_atom": 8}, "structure": {"cell": {"a": 4.788, "c": 21.911}, "sites": [["Cs", "3a", 0, 0, 0], ["Na", "3b", 0, 0, 0.5], ["B", "6c", 0, 0, 0.2283], ["H", "6c", 0, 0, 0.1728], ["H", "18h", 0.1388, 0.8612, 0.2478]], "relaxed_in": "r²SCAN", "before_relaxation": {"source": "a calculated one, made by putting other elements into a structure from the Materials Project or the Crystallography Open Database and relaxing it with the learned potential PET-OMat", "space_group": "R-3m", "cell": {"a": 4.744, "c": 23.265}, "sites": [["Cs", "3a", 0, 0, 0], ["Na", "3b", 0, 0, 0.5], ["B", "6c", 0, 0, 0.2311], ["H", "6c", 0, 0, 0.1785], ["H", "18h", 0.1411, 0.8589, 0.2492]]}}, "notes_on_the_results": {"notes": ["Through its 12 H, Na shares edges with 6 Na and 6 B. Through its 4 H, B shares edges with 3 Na. That count leaves out Cs.", "No moments survive from a start with parallel spins.", "The band gap is indirect, from a point near k = (0.21, 0.02, 0.84) to the zone-boundary point k = (0, 0, 1.5). The least direct gap lies at a point near k = (0.05, 0.05, 1.5). Here k is in the reciprocal axes of the conventional cell."]}, "run_times": {"relaxation_and_ground_state": ["The learned potential PET-MAD, first guess at the structure, which DFT may not use (12 atoms): 19 s on 4 vCPUs (AMD EPYC).", "r²SCAN single point, 2 runs (12 atoms): 10 s (256 k-points) and 12 s (64 k-points, spin-polarised) on 4 vCPUs (Intel Xeon).", "r²SCAN relaxation (12 atoms, 64 k-points, 8 steps): 14 s on 4 vCPUs (Intel Xeon).", "r²SCAN single point with band energies, 3 runs (12 atoms, 108 k-points): from 10 s (bands at 19 k-points) to 13 s (bands at 48 k-points) on 4 vCPUs (Intel Xeon), summing to 35 s.", "Together these used 6.0 vCPU-minutes."]}}